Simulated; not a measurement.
{"formula": "Zr5MnSb2", "space_group": "I4/mcm", "property": "Mössbauer parameters", "of": {"nucleus": "121Sb"}, "method": {"name": "r²SCAN", "program": "dft", "known_error": "In our tests its isomer shifts missed 16 measured ones by 0.5 mm/s on average, and its quadrupole couplings missed 83 measured ones of various elements, three of them Sb's, by 10% in the median."}, "notes": ["The parameters are for atoms at rest. Velocities are for the γ ray of 37.13 keV. The coupling is eQVzz, for the ground level's tabulated quadrupole moment Q of −543 mb (Stone, IAEA, INDC(NDS)-0833, 2021).", "The hyperfine field rests on the calculated magnetic order, leaves out its orbital and dipolar parts, and isn't given as a value. At Sb in Pd₂MnSb it was 15% too large (Phys. Rev. C 13, OSTI 7362589).", "The isomer shift is against InSb, from the density at the nucleus by a straight line that is fitted to the measured shifts of 16 sites. In our tests that line put InSb itself at +0.47 mm/s, and not at zero. How well it ranks similar crystals hasn't been tested.", "Spin–orbit coupling is left out, which can move the gradients at and beside Sb. In our tests it moved some heavy elements' by next to nothing, and Bi's in Bi₂Se₃ by over half.", "The gradients are those of the magnetic state, whose order, uneven filling of the orbitals or slight distortion can give a site a gradient or an asymmetry that the structure's symmetry forbids.", "Where the asymmetry is near 1, the signs and Vzz's axis say little.", "The remaining notes are on the crystal's structure and ground state.", "r²SCAN can give a metal moments that are too large, or that the real one lacks, and can choose the wrong order."], "structure": {"cell": {"a": 11.17, "c": 5.524}, "sites": [["Zr", "4b", 0, 0.5, 0.25], ["Zr", "16k", 0.0767, 0.2123, 0], ["Mn", "4a", 0, 0, 0.25], ["Sb", "8h", 0.1625, 0.6625, 0]], "relaxed_in": "r²SCAN", "starting_structure": "a calculated one, made by putting other elements into a structure from the Materials Project or the Crystallography Open Database and relaxing it with the learned potential PET-OMat"}, "values": {"sites": {"Sb": {"isomer_shift_mm_per_s": 2.15, "quadrupole_coupling_mm_per_s": 5.13, "Vzz_1e21_V_per_m2": 11.7, "asymmetry": 0.97, "contact_hyperfine_field_T": null}}}, "ground_state": {"method": "r²SCAN", "program": "dft", "energy_above_hull_meV_per_atom": 4, "magnetic_order": "antiferromagnetic"}, "notes_on_the_results": {"notes": ["At Sb the asymmetry is so near 1 that the quadrupole coupling and Vzz have no sign.", "At Sb the calculation gives a contact hyperfine field of zero.", "By Löwdin's projections, Sb's valence shell holds 1.48 s and 3.78 p electrons, of which the p orbital along the axis of Vzz holds 1.23 electrons, and the two across it 1.27 each on average. These counts move charge from anions to cations, so they compare only between sites with like neighbours, and to about 0.03 electron. In our tests an imbalance of under 0.2 electron followed the gradient poorly. In a few test crystals an s electron was worth about −19 mm/s of shift, and a p electron +1.", "The remaining notes are on the crystal's structure and ground state.", "Against the structure on which the magnetic orders were first compared, the lowest one's relaxation shifts atoms by up to 0.04 Å."]}, "run_times": {"this_property": ["r²SCAN single point with electric field gradients, 2 runs (32 atoms, spin-polarised): 82 s (72 k-points) and 2.3 min (160 k-points) on 16 vCPUs (AMD EPYC).", "r²SCAN single point (32 atoms, 160 k-points, spin-polarised): 3.0 min on 16 vCPUs (AMD EPYC).", "Together these used 1.8 vCPU-hours."]}}